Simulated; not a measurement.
{"formula": "BaMgP2O7", "space_group": "P2_1/c", "property": "large polarons", "method": {"name": "r²SCAN, by Fröhlich's model and Feynman's solution of it, from the band masses, the Born charges and the vibrations at Γ", "program": "dft", "known_error": "In our tests on six simple semiconductors and halides, the electrons' coupling lay within 20% of the value that follows from measurements in five (listed by Devreese, arXiv:cond-mat/0004497) and was half of it in CuCl (whose measured phonon we took from memory), and holes, edges of d or f bands and compounds of Pb, Bi or Po weren't tested."}, "notes": ["Masses are in electron masses, at the polar phonons' energy from each band edge, and α is the Fröhlich coupling. The model leaves out short-range forces, which can trap a carrier whatever its α.", "The remaining notes are on the crystal's structure and ground state.", "The gap in r²SCAN is typically 20 to 30% too narrow, by our tests."], "values": {"electron_frohlich_coupling": 3.12, "electron_polaron_binding_meV": 168, "electron_polaron_mass_m_e": 1.0, "hole_frohlich_coupling": null, "hole_polaron_binding_meV": null, "hole_polaron_mass_m_e": null, "mean_longitudinal_polar_phonon_meV": 52}, "structure": {"cell": {"a": 5.494, "b": 8.567, "c": 13.722, "beta": 112.14}, "sites": [["Ba", "4e", 0.0569, 0.3737, 0.2967], ["Mg", "4e", 0.3339, 0.1643, 0.1243], ["P", "4e", 0.3047, 0.6848, 0.5182], ["P", "4e", 0.3978, 0.5615, 0.1683], ["O", "4e", 0.0664, 0.655, 0.4189], ["O", "4e", 0.2543, 0.6423, 0.0554], ["O", "4e", 0.2934, 0.6353, 0.2471], ["O", "4e", 0.3094, 0.0978, 0.2917], ["O", "4e", 0.3266, 0.5774, 0.6095], ["O", "4e", 0.3244, 0.1084, 0.6531], ["O", "4e", 0.4385, 0.1888, 0.9997]], "relaxed_in": "r²SCAN", "starting_structure": "a measured one from the Crystallography Open Database"}, "ground_state": {"method": "r²SCAN", "program": "dft", "energy_above_hull_meV_per_atom": 0, "magnetic_order": "none"}, "notes_on_the_results": {"notes": ["ε∞ is 2.61 and ε₀ is 7.34, and 1/ε∞ − 1/ε₀, as a mean over directions, is 0.247. The longitudinal polar modes that screen most lie between 18 and 150 meV. One mean stands for them only roughly.", "Electrons, at Γ: the conductivity mass is 0.52, and α uses ⟨√m⟩² = 0.52. Summed over the polar modes, α is 3.12, and with a mean phonon of 52 meV the length √(ħ/2mω) is 11.9 Å. The polaron is bound by 168 meV, and its mass is 1.0.", "Holes, at Γ: their bands are flat in some direction, so they have no mass, and the model doesn't apply."]}, "run_times": {"this_property": ["r²SCAN DFPT Γ-point phonons, permittivity and Born charges with their ground state (44 atoms, 20 k-points, further k-points of its own for the field's response): 3.6 min on 16 vCPUs (AMD EPYC).", "r²SCAN single point with band energies (44 atoms, 20 k-points, bands at 105 k-points): 52 s on 16 vCPUs (AMD EPYC).", "Together these used 71 vCPU-minutes."]}}